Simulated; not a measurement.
{"formula": "MgCr2O4", "space_group": "Cmcm", "property": "relaxed structure and ground state", "method": {"name": "BLYP", "program": "dft", "in_general": "The crystal is relaxed with density functional theory in a plane-wave PAW code, using BLYP, a GGA functional, with spin. DFT starts from a learned potential's guess (PET-MAD or PET-OMat) where that lies near the starting structure, and from the starting structure too where the guess goes far. A few collinear magnetic orders are tried wherever a moment survives, and the relaxation keeps the starting symmetry unless such an order lowers it. All this is at 0 K, for perfectly ordered crystals, without zero-point energy, spin–orbit coupling, a Hubbard U or long-range dispersion forces."}, "values": {"volume_Å3_per_atom": 9.79, "density_g_per_cm3": 4.66, "formation_energy_eV_per_atom": -2.278, "band_gap_eV": 1.23, "least_direct_gap_eV": 1.36, "magnetic_order": "antiferromagnetic", "net_spin_moment_μB_per_formula_unit": 0.0, "largest_atomic_spin_moment_μB": 2.3}, "structure": {"cell": {"a": 2.883, "b": 9.641, "c": 9.856}, "sites": [["Mg", "4c", 0, 0.1123, 0.25], ["Cr", "8f", 0, 0.368, 0.0716], ["O", "4a", 0, 0, 0], ["O", "4c", 0, 0.4629, 0.25], ["O", "8f", 0, 0.2711, 0.6137]], "relaxed_in": "BLYP", "starting_structure": "a calculated one from the Materials Project", "before_relaxation": {"space_group": "Cmcm", "cell": {"a": 2.926, "b": 9.672, "c": 9.829}, "sites": [["Mg", "4c", 0, 0.1092, 0.25], ["Cr", "8f", 0, 0.3668, 0.0717], ["O", "4a", 0, 0, 0], ["O", "4c", 0, 0.4633, 0.25], ["O", "8f", 0, 0.2703, 0.6136]]}}, "notes_on_the_results": {"notes": ["Relaxed MgCr₂O₄: space group Cmcm, 14 atoms in the primitive cell, 9.79 Å³ per atom, 4.66 g/cm³", "Neighbours: Mg has 8 O (2 at 2.04, 4 at 2.27 and 2 at 2.69 Å). Cr has 6 O (1 at 1.98, 2 at 2.01 and 3 at 2.05 Å) [CrO₆ octahedron, angles 83 to 97°]. O1 has 4 Cr at 2.05 Å and 2 Mg at 2.69 Å. O2 has 2 Cr at 1.98 Å and 2 Mg at 2.04 Å. O3 has 3 Cr (2 at 2.01 and 1 at 2.05 Å) and 2 Mg at 2.27 Å. The shortest Mg–Mg distance is 2.88 Å, Cr–Cr 2.88 Å and Mg–Cr 3.03 Å.", "Formation energy: −2.278 eV per atom, from hcp Mg (space group P6_3/mmc), antiferromagnetic bcc Cr (space group Im-3m) and O₂ molecules.", "Magnetism: antiferromagnetic, with no net moment. Spins are opposed in all of the Cr–Cr pairs at 2.88 Å and in all at 2.91 Å. The pairs that O bridges at over 140° are Cr–O–Cr at 4.10 Å (180°), all parallel. The moments within atomic spheres, whose radii are about 0.4 of each atom's shortest bond and so grow with it, are Cr ±2.30, O2 ±0.04 μB.", "This is the lowest state found from 14 collinear starts. On the structure relaxed from parallel spins, rougher runs with fewer k-points give the states these energies in meV per Cr, by the share of Cr–Cr pairs that are opposed: this order (all at 2.93 Å, all at 2.95 Å, none at 3.50 Å and none at 4.15 Å), −86; all at 2.93 Å, all at 2.95 Å, all at 3.50 Å and none at 4.15 Å, −83; all at 2.93 Å, none at 2.95 Å, none at 3.50 Å and all at 4.15 Å, −83; all at 2.93 Å, none at 2.95 Å, all at 3.50 Å and all at 4.15 Å, −81; parallel, 0. With each relaxed and with the full k-points, this state lies 103 meV per Cr below parallel spins. The list leaves out further states, from −53 up.", "This order strains the crystal by up to 0.3% and shifts atoms by up to 0.01 Å, which is averaged out in the structure above.", "Band gap (BLYP): 1.23 eV, indirect. The least direct gap is 1.36 eV. That is in the zone of the magnetic cell, which is twice as large as the crystal's primitive cell and folds its bands."]}, "run_times": {"this_calculation": ["BLYP single point, 19 runs: from 4 s (14 atoms, 80 k-points, light settings) to 30 s (14 atoms, 320 k-points, spin-polarised) on 4 vCPUs, summing to 3.3 min.", "BLYP single point, 3 runs (28 atoms, spin-polarised): from 9 s to 15 s (both of those: 160 k-points) on 16 vCPUs (AMD EPYC), summing to 35 s.", "BLYP relaxation, 4 runs (spin-polarised, 6 steps): from 7 s (28 atoms, 40 k-points) to 28 s (28 atoms, 90 k-points) on 16 vCPUs, summing to 64 s.", "BLYP single point with band energies, 3 runs (28 atoms, 160 k-points, spin-polarised): from 13 s (bands at 37 k-points) to 41 s (bands at 42 k-points) on 16 vCPUs, summing to 73 s.", "Together these used 59 vCPU-minutes."]}}